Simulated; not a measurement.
{"formula": "HgVTeO6", "space_group": "C2/c", "property": "electric field gradients and quadrupole couplings", "method": {"name": "r²SCAN", "program": "dft", "known_error": "These runs use the DFT code's usual PAW data, as the ground state did."}, "notes": ["The gradients are for atoms at rest. Vzz is the tensor's principal value of largest size. A coupling is the size of eQVzz/h, for the isotope's tabulated quadrupole moment Q (Stone, IAEA, INDC(NDS)-0833, 2021). A site's number counts its element's sites in the structure's order.", "Spin–orbit coupling is left out, which can move the gradients at and beside Hg and Te. In our tests it moved some heavy elements' by next to nothing, and Bi's in Bi₂Se₃ by over half.", "We haven't compared a gradient at Hg with measurement, so the known error doesn't cover it.", "The gradients are those of the magnetic state, whose order, uneven filling of the orbitals or slight distortion can give a site a gradient or an asymmetry that the structure's symmetry forbids. Where it makes a site's atoms differ, the largest is given. An NQR line leaves out the hyperfine field of that order, which would split it.", "The remaining notes are on the crystal's structure and ground state.", "r²SCAN can choose the wrong magnetic order, or give one to a crystal that really has none."], "caution": "Some of these results are doubtful; see the notes after them.", "structure": {"cell": {"a": 5.091, "b": 9.212, "c": 10.275, "beta": 96.82}, "sites": [["Hg", "4a", 0, 0, 0], ["V", "4e", 0, 0.3034, 0.25], ["Te", "4e", 0, 0.6184, 0.25], ["O", "8f", 0.0996, 0.4554, 0.1463], ["O", "8f", 0.1688, 0.144, 0.138], ["O", "8f", 0.1792, 0.2403, 0.6531]], "relaxed_in": "r²SCAN", "starting_structure": "a calculated one from the Alexandria database"}, "values": {"sites": {"Hg": {"Vzz_1e21_V_per_m2": -50.2, "asymmetry": 0.41, "Vzz_axis": "towards a neighbouring O", "isotope": "201Hg", "quadrupole_coupling_size_MHz": 470, "highest_NQR_line_MHz": 241}, "V": {"Vzz_1e21_V_per_m2": 4.44, "asymmetry": 0.51, "isotope": "51V", "quadrupole_coupling_size_MHz": 5.58, "highest_NQR_line_MHz": 1.16}, "Te": {"Vzz_1e21_V_per_m2": 3.84, "asymmetry": 0.82}, "O1": {"Vzz_1e21_V_per_m2": 8.22, "asymmetry": 0.3, "isotope": "17O", "quadrupole_coupling_size_MHz": 5.09, "highest_NQR_line_MHz": 1.5}, "O2": {"Vzz_1e21_V_per_m2": -11.8, "asymmetry": 0.77, "isotope": "17O", "quadrupole_coupling_size_MHz": 7.33, "highest_NQR_line_MHz": 2.01}, "O3": {"Vzz_1e21_V_per_m2": 9.15, "asymmetry": 0.41, "isotope": "17O", "quadrupole_coupling_size_MHz": 5.66, "highest_NQR_line_MHz": 1.65}}}, "ground_state": {"method": "r²SCAN", "program": "dft", "energy_above_hull_meV_per_atom": 28, "magnetic_order": "antiferromagnetic"}, "notes_on_the_results": {"notes": ["Where the asymmetry is near 1, Vzz's sign and axis say little.", "The remaining notes are on the crystal's structure and ground state.", "The crystal's relaxation began in space group P-31c with 18 atoms in the primitive cell, and didn't keep that symmetry.", "Without a U, the gap in r²SCAN of a compound with moments on an open d shell can be several times too narrow."]}, "run_times": {"this_property": ["r²SCAN single point with electric field gradients (36 atoms, 128 k-points, spin-polarised): 74 s on 16 vCPUs (Intel Xeon)."]}}